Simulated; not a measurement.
{"formula": "Cs2ZnBr4", "space_group": "Pnma", "property": "relaxed structure and formation energy", "method": {"name": "r²SCAN+rVV10", "program": "dft", "known_error": "On compounds with a large volume per atom in our tests, it missed measured formation enthalpies by 0.06 eV per atom and volumes by 1.7% on average. Its competing phases and elements may have used one too. Put on one zero, their energies agreed within 0.13 meV per atom in nine of ten, but about one magnetic run in fifty ended in another state."}, "notes": ["A learned potential took the relaxation's first steps, and DFT finished it. No distortion of lower symmetry was looked for, except any that an order of spins or orbitals brings, so the crystal may be unstable against one.", "The hull is built from a list of measured and predicted phases of these elements, in the same method. Most of those were relaxed by a learned potential and then loosely by DFT, which in a few left the potential's cell as it was.", "A label such as Cs1 counts that element's sites, in the structure's order.", "The formation energy is relative to bcc Cs, hcp Zn and solid Br₂.", "The gap of a halide in r²SCAN+rVV10 is typically 25 to 35% too narrow, by our tests."], "caution": "Some of these results are doubtful; see the notes after them.", "structure": {"cell": {"a": 10.167, "b": 7.628, "c": 13.268}, "sites": [["Cs", "4c", 0.0264, 0.25, 0.1657], ["Cs", "4c", 0.3623, 0.25, 0.8971], ["Zn", "4c", 0.2609, 0.25, 0.5789], ["Br", "4c", 0.1889, 0.25, 0.4065], ["Br", "4c", 0.4953, 0.25, 0.6062], ["Br", "8d", 0.1681, -0.0067, 0.6543]], "relaxed_in": "r²SCAN+rVV10", "before_relaxation": {"source": "a measured one from the Crystallography Open Database", "space_group": "Pnma", "cell": {"a": 10.196, "b": 7.77, "c": 13.517}, "sites": [["Cs", "4c", 0.0234, 0.25, 0.1716], ["Cs", "4c", 0.3622, 0.25, 0.8966], ["Zn", "4c", 0.2644, 0.25, 0.5786], ["Br", "4c", 0.1891, 0.25, 0.4096], ["Br", "4c", 0.497, 0.25, 0.5979], ["Br", "8d", 0.1745, 0, 0.6539]]}}, "values": {"formation_energy_eV_per_atom": -1.683, "energy_above_hull_meV_per_atom": 0, "cohesive_energy_eV_per_atom": 2.99, "band_gap_eV": 4.49, "gap_is_direct": true, "least_direct_gap_eV": 4.49, "density_g_per_cm3": 4.2, "volume_Å3_per_atom": 36.75, "magnetic_order": "none", "dimensions_of_bonding": 3, "is_polar": false, "nearest_neighbours_Å": {"Zn–Br": 2.39, "Cs–Br": 3.56}, "neighbours": {"Cs1": "9 Br at 3.56 to 3.90 Å", "Cs2": "11 Br at 3.73 to 4.26 Å and 1 Zn at 4.07 Å", "Zn": "4 Br (2 at 2.39, 1 at 2.40 and 1 at 2.41 Å) [ZnBr₄ tetrahedron, angles 106 to 116°]", "Br1": "1 Zn at 2.40 Å and 5 Cs at 3.56 to 4.22 Å", "Br2": "1 Zn at 2.41 Å and 5 Cs at 3.62 to 4.09 Å", "Br3": "1 Zn at 2.39 Å and 5 Cs at 3.61 to 4.26 Å"}, "lowest_mixture_of_other_formulas": [{"formula": "Cs3ZnBr5", "space_group": "I4/mcm", "share_of_atoms": 0.643, "formation_energy_eV_per_atom": -1.768, "structure_is_from": "the Materials Project"}, {"formula": "CsZnBr3", "space_group": "C2/m", "share_of_atoms": 0.357, "formation_energy_eV_per_atom": -1.481, "structure_is_from": "OQMD"}], "energy_above_that_mixture_meV_per_atom": -18}, "measured": ["Measured at an unlisted temperature: a = 10.196 Å, b = 7.770 Å and c = 13.517 Å (Morosin and Lingafelter, Acta Crystallographica 12, 744, 1959; COD 2310916). The relaxed volume is 3.9% smaller. In the measured cell, the relaxed fractional coordinates put every atom within 0.12 Å of its measured place.", "Measured: volume 38.24 Å³/atom (diffraction)."], "notes_on_the_results": {"notes": ["Another structure of this formula, one built by analogy with a form of Cs₂CdBr₄, in space group P2_1/c, is level with the crystal, and has nearly the same volume.", "No moments survive from a start with parallel spins.", "The band gap is direct, at Γ."]}, "run_times": {"relaxation_and_ground_state": ["r²SCAN+rVV10 single point (28 atoms, 12 k-points, spin-polarised): 15 s on 16 vCPUs (AMD EPYC).", "r²SCAN+rVV10 relaxation, 2 runs (28 atoms): 22 s (12 k-points, 6 steps) and 27 s (54 k-points, 2 steps) on 16 vCPUs (AMD EPYC).", "r²SCAN+rVV10 single point with band energies, 2 runs (28 atoms, 12 k-points): 11 s (bands at 4 k-points) and 20 s (bands at 28 k-points) on 16 vCPUs (AMD EPYC).", "Together these used 25 vCPU-minutes."]}}